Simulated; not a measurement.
{"formula": "Rb3Pb2NpTe6", "space_group": "C2/m", "property": "band gap", "method": {"name": "HSE06, without phonons or spin–orbit coupling", "program": "dft", "known_error": "In our tests HSE06 left no gap in two magnets that are measured to have one of about 1 eV or more."}, "notes": ["The calculation keeps the crystal's symmetry, so it could miss a gap that needs orbitals or charges to order, or atoms to pair.", "The remaining notes are on the crystal's structure and ground state.", "A partly filled 5f shell has several states in r²SCAN, and a calculation can end in one that is up to 0.1 eV per atom above the lowest, with another gap and another ranking of the magnetic orders. In our tests, r²SCAN's volumes for metals with moments on uranium, plutonium or americium ran from 6% too small to 15% too large.", "The ground state's moments on neptunium are the spins alone, without the orbital moments that spin–orbit coupling brings. The real moments on neptunium, and their order, may be quite different, and in many such metals they vanish.", "r²SCAN+rVV10 can give a metal moments that are too large, or that the real one lacks, and can choose the wrong order."], "caution": "Some of these results are doubtful; see the notes after them.", "structure": {"cell": {"a": 7.976, "b": 13.807, "c": 8.823, "beta": 107.47}, "sites": [["Rb", "2a", 0, 0, 0], ["Rb", "4g", 0, 0.326, 0], ["Pb", "4h", 0, 0.1653, 0.5], ["Np", "2d", 0, 0.5, 0.5], ["Te", "4i", 0.253, 0, 0.7067], ["Te", "8j", 0.226, 0.3413, 0.7033]], "relaxed_in": "r²SCAN+rVV10", "starting_structure": "a calculated one from the Alexandria database"}, "values": {"band_gap_eV": 0.0}, "ground_state": {"method": "r²SCAN+rVV10", "program": "dft", "energy_above_hull_meV_per_atom": 41, "band_gap_eV": 0.0, "band_gap_with_spin_orbit_eV": 0.0, "magnetic_order": "antiferromagnetic", "kind_of_order_is_decided_in_this_method": false}, "notes_on_the_results": {"notes": ["HSE06's state is the lower of two that were found with the d or f orbitals filled differently, by 6 meV per atom.", "The remaining notes are on the crystal's structure and ground state.", "The magnetic order is undecided, since the orders that were compared may have ended in different structures or states.", "The ground state's Fermi level lies about 0.4 eV below a gap of about 0.7 eV, with 2 holes between them for every 24 atoms. DFT can miss strong correlation in the 5f bands of neptunium, so the real states at the Fermi level may be quite different."]}, "run_times": {"this_property": ["HSE06 single point with band energies, 2 runs (24 atoms, 9 k-points, bands at 10 k-points, spin-polarised): 39 to 40 min each on 32 vCPUs (Intel Xeon).", "PBEsol+U single point, 3 runs (24 atoms, 4 k-points, spin-polarised): 32 s to 20 min each on 4 vCPUs (Intel Xeon), summing to 33 min.", "PBEsol+U search for the lowest filling of the orbitals (24 atoms, 4 k-points, spin-polarised, light settings): 16 min on 4 vCPUs (Intel Xeon).", "Together these used 45 vCPU-hours."]}}